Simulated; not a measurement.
{"formula": "Cr5B6", "space_group": "Cmmm", "property": "orbital make-up of the electronic states", "method": {"name": "r²SCAN, with Löwdin's projections of the states", "program": "our DFT code", "known_error": "In our tests on 61 crystals, our DFT code and VASP agreed within 0.05 eV on a centre and 1 point on a share nine times in ten, but another choice of orbitals often changes a share by 10 to 60% of itself, and typically moves a centre by 0.1 eV, or by 0.3 for an early metal's d and 0.7 for a metal's p."}, "notes": ["Our DFT code projects the states on free atoms' orbitals, made orthogonal by Löwdin's method, and our own script averages over energy, so counts and shares are approximate.", "A shell's centre is the mean energy of the middle 80% of its filled states, over all its element's atoms, and its marks are the means around their 10% and 90% points. Its count includes its share of the bonds, so a formally empty shell has one too.", "Energies are from the Fermi level, and states are counted down to −17 eV. A shell may have gaps between its marks, so its centre is a mean and needn't be a level. Weight in a distant band can pull a mark far out, and the centre too.", "Densities of states are of both spins, and are converged to about 5%, except beside narrow peaks and in dips. Those at the Fermi level are averaged over about 0.1 eV, so beside a steep edge they take in its tail.", "The rest of the states lies in shells that aren't named, such as most elements' outer s, or in no orbital, as between the atoms. Most metals' empty p shells aren't projected on, so their neighbours' counts and shares take in part of that weight.", "The remaining notes are on the crystal's structure and ground state.", "r²SCAN puts the magnetic metals Cr, Fe and Co too low in energy beside many of their compounds, so one that has been made can seem unstable, most of all where that element is among its competing phases.", "r²SCAN can give a metal moments that are too large, or that the real one lacks, and can choose the wrong order."], "caution": "The crystal's structure or ground state is in some doubt; see the notes after the results.", "values": {"filled_shells": {"Cr 3d": {"electrons_per_atom": 5.1, "centre_eV": -2.94, "lower_mark_eV": -6.8, "upper_mark_eV": -0.5}, "B 2p": {"electrons_per_atom": 2.5, "centre_eV": -5.67, "lower_mark_eV": -10.4, "upper_mark_eV": -2.9}}, "states_at_the_fermi_level_per_eV_per_atom": 0.48, "mean_states_per_eV_per_atom_in_ranges_from_the_fermi_level": {"−1.5 to 0 eV": 0.43, "−0.3 to 0 eV": 0.48, "0 to 0.3 eV": 0.55, "0 to 1.5 eV": 0.76}, "shares_at_the_fermi_level_percent": {"Cr 3d": 90, "B 2p": 8, "the rest": 2}, "states_at_the_fermi_level_per_eV_per_atom_of_its_element": {"Cr 3d": 0.95, "B 2p": 0.075}}, "structure": {"cell": {"a": 2.924, "b": 20.716, "c": 2.948}, "sites": [["Cr", "2a", 0, 0, 0], ["Cr", "4i", 0, 0.3839, 0], ["Cr", "4j", 0, 0.1956, 0.5], ["B", "4i", 0, 0.2745, 0], ["B", "4j", 0, 0.0874, 0.5], ["B", "4j", 0, 0.4588, 0.5]], "relaxed_in": "r²SCAN", "starting_structure": "a calculated one, made by putting other elements into a structure from the Materials Project or the Crystallography Open Database and relaxing it with the learned potential PET-OMat"}, "ground_state": {"method": "r²SCAN", "program": "our DFT code", "energy_above_hull_meV_per_atom": 13, "magnetic_order": "antiferromagnetic"}, "notes_on_the_results": {"notes": ["Within 1.5 eV of the Fermi level the density of states, per eV and atom and averaged over about 0.1 eV, is highest (0.95) at +0.85 eV. Within 1.5 eV of the Fermi level it is lowest (0.22) at −1.35 eV.", "The remaining notes are on the crystal's structure and ground state.", "In its magnetic order, a distortion strains the crystal by up to 0.3%, which is averaged out in the structure that is given."]}, "run_times": {"this_property": ["Our DFT code, r²SCAN single point with density of states (22 atoms, 288 k-points, 1,848-point k-mesh for the density of states, spin-polarised): 2.3 min on 16 vCPUs (AMD EPYC)."]}}